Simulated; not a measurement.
{"formula": "ErVO4", "space_group": "I4_1/amd", "property": "the elastic constants, and the bulk, shear and Young's moduli", "method": {"name": "small strains, starting from the crystal as relaxed in r²SCAN+D4", "program": "our DFT code", "run_in": "r²SCAN+D4", "as_run": ["Our DFT code strained the relaxed crystal, in r²SCAN+D4."], "in_general": "The cell is strained slightly along each independent direction, its atoms are relaxed, and the elastic constants are read from the stresses, in the ground state's own method and magnetic order. The moduli are Hill's means for a dense polycrystal at 0 K. They say how a perfect crystal gives at first, and nothing of when it yields or breaks. Our DFT code, VASP or ABINIT gives the forces and stresses, and our own scripts fit the constants to them. Outside our DFT code they also relax the atoms, and they correct VASP's stress for its cutoff.", "caveats": ["Our PAW files hold the 4f electrons of Er in the core, as those of a trivalent ion, so its 4f moments and levels are left out unless a method treats that shell by name."]}, "notes": ["Our DFT code strained the relaxed crystal, in r²SCAN+D4."], "caution": "Some of these results are doubtful; see the notes after them.", "values": {"bulk_modulus_in_GPa": 153, "shear_modulus_in_GPa": 58, "Young's_modulus_in_GPa": 154}, "structure": {"origin_choice": 2, "cell": {"a": 7.042, "c": 6.224}, "sites": [["Er", "4a", 0, 0.75, 0.125], ["V", "4b", 0, 0.25, 0.375], ["O", "16h", 0, 0.0644, 0.1995]], "relaxed_in": "r²SCAN+D4", "starting_structure": "a measured one from the Crystallography Open Database"}, "notes_on_the_results": {"notes": ["Elastic constants in GPa (atoms relaxed under strains of about 1%, x along a and y in the plane of a and b): C₁₁ = 281, C₁₂ = 56.1, C₁₃ = 94.4, C₃₃ = 340, C₄₄ = 51.8, C₆₆ = 20.6.", "A polycrystal, by Hill's mean: bulk modulus 153 GPa, shear modulus 58.0 GPa, Young's modulus 154 GPa, Poisson's ratio 0.33. The crystal is so anisotropic that the mean is only a rough guide, since Reuss's and Voigt's bounds put the shear modulus between 47.4 and 68.6 GPa.", "A scan of these strained cells with the program dftd4 found no sharp step in D4."]}, "run_times": {"this_calculation": ["Our DFT code, r²SCAN+D4 relaxation in a fixed cell for the elastic constants, 2 runs (12 atoms, 5×5×5 k-mesh, 5 steps): 7 to 11 s each on 16 vCPUs.", "Our DFT code, r²SCAN+D4 relaxation in a fixed cell for the elastic constants, 3 runs (12 atoms, 5×5×5 k-mesh): from 6 s (2 steps) to 21 s (4 steps) on 4 vCPUs, summing to 37 s.", "dftd4, D4 dispersion coefficients under strain (12 atoms): 1 s on 4 vCPUs (AMD EPYC).", "Together these used 7.3 vCPU-minutes."]}}